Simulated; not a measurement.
{"formula": "AgSbSe2", "space_group": "C2/c", "property": "band gap", "method": {"name": "HSE06, without phonons or spin–orbit coupling, but for the values that name the coupling", "program": "dft", "known_error": "In our tests on 80 compounds of Cu or Ag, HSE06 missed the measured gap by 0.35 eV on average, and was usually too narrow."}, "notes": ["HSE06's band edges were sought on its k-mesh, at points where the ground state's bands lie at or near their edges, and where its own levels pointed to a narrower gap. So a place that symmetry doesn't fix is usually taken from those bands, and is only rough.", "The change that spin–orbit coupling makes to the gap is from HSE06 made self-consistent with it.", "Coordinates of k are in the reciprocal axes of the conventional cell."], "structure": {"cell": {"a": 8.189, "b": 8.322, "c": 7.067, "beta": 124.55}, "sites": [["Ag", "4e", 0, 0.1171, 0.25], ["Sb", "4e", 0, 0.6097, 0.25], ["Se", "8f", 0.236, 0.3978, 0.2499]], "relaxed_in": "r²SCAN", "starting_structure": "a calculated one from the Alexandria database"}, "values": {"band_gap_eV": 0.4, "gap_type": "indirect", "valence_top_at": "zone-boundary point k = (0, 1, 0)", "conduction_bottom_at": "near k = (0.95, 0, −0.33)", "least_direct_gap_eV": 0.51, "least_direct_gap_at": "zone-boundary point k = (0, 1, 0)", "band_gap_with_spin_orbit_eV": 0.4, "least_direct_gap_with_spin_orbit_eV": 0.5}, "measured": ["Measured on AgSbSe2 (Fm-3m): band gap 0.58 eV (298 K)."], "ground_state": {"method": "r²SCAN", "program": "dft", "energy_above_hull_meV_per_atom": 30, "band_gap_eV": 0.18, "band_gap_with_spin_orbit_eV": 0.15, "magnetic_order": "none"}, "notes_on_the_results": {"notes": ["The coupling changes the ground state's gap by at most a third, and on average narrows its direct gaps by under a third of the least one, so the bands are taken not to be inverted by it.", "The remaining notes are on the crystal's structure and ground state.", "The crystal lies 30 meV per atom above another structure of this formula, one built by analogy in space group C2/c too but with its atoms arranged differently."]}, "run_times": {"this_property": ["HSE06 single point with band energies, 6 runs (8 atoms): from 15 s (45 k-points, bands at 5 k-points) to 26 s (75 k-points, bands at 5 k-points) on 16 vCPUs (AMD EPYC), summing to 2.0 min.", "HSE06 single point, 3 runs (8 atoms): from 12 s (45 k-points) to 17 s (75 k-points) on 16 vCPUs (AMD EPYC), summing to 44 s.", "HSE06+SOC single point with band energies, 4 runs (8 atoms, 60 k-points): from 95 s (bands at 9 k-points) to 2.1 min (bands at 10 k-points) on 32 vCPUs, summing to 7.2 min.", "Together these used 4.6 vCPU-hours."]}}